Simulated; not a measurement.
{"series": "TaH2Cp2* → TaH2(Cp)* + (Cp)* (Cp is cyclopentadienyl, C5H5), on the clean faces of conductors", "what_changes": "the face", "about": "These values are gathered from the members' own records, and the series may have further members that aren't given here. A pair of members is compared in the methods that have both. The methods disagree on it if two put it in opposite orders, each by more than any stated margin, and it's otherwise too close to tell if one is within that margin. Signs are counted likewise. A percentage is null where the mean size is within the margin. Agreement between methods doesn't show that they're right.", "quantities": [{"quantity": "the reaction's energy, in eV", "methods_and_checks": ["Plane-wave PAW DFT. rev-vdW-DF2 made the structures and vibrations, from starts that learned potentials proposed, and r²SCAN+rVV10, optB88-vdW and RPBE are single points on those structures. optB88-vdW is close kin to rev-vdW-DF2, so their agreement shows little, and RPBE has no dispersion, so it binds large fragments too weakly. A star marks what is adsorbed. Each fragment is alone in its cell on a clean face, where a film that grows is crowded and rough. Energies are electronic, with no zero-point energy unless they say so. Against 9 binding energies of H, O and small molecules on Ru, Rh and Ir, derived from measurements, the mean absolute error was 0.33 eV (29% of the mean size) in rev-vdW-DF2, 0.49 (43%) in r²SCAN+rVV10, 0.33 (29%) in optB88-vdW and 0.29 (25%) in RPBE. In rev-vdW-DF2, all of them were too strong. RPBE's error is mostly that of NH₃ and two alkanes, which it binds too weakly or not at all. In rev-vdW-DF2, 7 differences between them of over 0.2 eV (0.61 on average) were 25% off, and 100% had the right sign. So rev-vdW-DF2 missed our pass mark (0.2 eV and 25%, with differences under 50% off and 85% right in sign). Trends between faces are barely tested. No measured case had a halogen, a precursor or a large ligand, or was on Mo or a compound. In all 26 whole reactions that were checked against tabulated enthalpies (of metal halides, carbonyls and RuO₄), all four methods put the way from the gaseous precursor to the film too far uphill, by a mean 1.6 to 1.9 eV a molecule (47% to 57% of the mean size). Their spread doesn't show this error, and how it's shared among the steps is unknown."], "members": [{"member": "TaSi₂(10-12)", "note": "TaH2(Cp)* moves an atom of the slab by 1.53 Å, so it doesn't simply lie on the face as that was cut.", "rev-vdW-DF2": -0.77, "r²SCAN+rVV10": -0.87, "optB88-vdW": -0.68, "RPBE": -0.54}, {"member": "ε-TaN(10-11)", "note": "TaH2Cp2* has a ring that lies on the slab, and holds its Ta by only one carbon, so it's well on the way to splitting.", "rev-vdW-DF2": -1.3, "r²SCAN+rVV10": -1.34, "optB88-vdW": -1.29, "RPBE": -1.53}], "agreement": {"margin": 0.05, "all methods but RPBE": {"on_each_member's_sign": {"agree": 2, "disagree": 0}, "on_each_pair's_order": {"agree": 1, "disagree": 0}}, "all methods": {"on_each_member's_sign": {"agree": 2, "disagree": 0}, "on_each_pair's_order": {"agree": 1, "disagree": 0}}, "r²SCAN+rVV10 against rev-vdW-DF2": {"on_each_member's_sign": {"agree": 2, "disagree": 0}, "on_each_pair's_order": {"agree": 1, "disagree": 0}, "mean_difference": -0.07, "mean_absolute_difference_as_percent_of_the_mean_size": 6.8, "mean_absolute_difference_in_changes_between_members_as_percent_of_their_mean_size": 11.3}, "optB88-vdW against rev-vdW-DF2": {"on_each_member's_sign": {"agree": 2, "disagree": 0}, "on_each_pair's_order": {"agree": 1, "disagree": 0}, "mean_difference": 0.05, "mean_absolute_difference_as_percent_of_the_mean_size": 4.8, "mean_absolute_difference_in_changes_between_members_as_percent_of_their_mean_size": 15.1}, "RPBE against rev-vdW-DF2": {"on_each_member's_sign": {"agree": 2, "disagree": 0}, "on_each_pair's_order": {"agree": 1, "disagree": 0}, "mean_difference": 0.0, "mean_absolute_difference_as_percent_of_the_mean_size": 22.2, "mean_absolute_difference_in_changes_between_members_as_percent_of_their_mean_size": 86.8}}}, {"quantity": "the barrier, as the rise from the reactants to the highest of them, the top and the products, in eV", "methods_and_checks": ["Plane-wave PAW DFT. rev-vdW-DF2 made the structures and vibrations, from starts that learned potentials proposed, and r²SCAN+rVV10, optB88-vdW and RPBE are single points on those structures. optB88-vdW is close kin to rev-vdW-DF2, so their agreement shows little, and RPBE has no dispersion, so it binds large fragments too weakly. A star marks what is adsorbed. Each fragment is alone in its cell on a clean face, where a film that grows is crowded and rough. Energies are electronic, with no zero-point energy unless they say so. Against 15 barriers of small molecules on Ru, Rh, Ir and NiAl, derived from measurements (three are those of functionals that match molecular beams, one of them RPBE), the mean absolute error was 0.41 eV (46% of the mean size) in rev-vdW-DF2, 0.50 (55%) in r²SCAN+rVV10, 0.35 (39%) in optB88-vdW and 0.16 (18%) in RPBE. On average rev-vdW-DF2 put the 7 from the gas 0.56 eV (77%) too low, the 5 splittings on the surface 0.29 eV (31%) too low and the 3 recombinations 0.28 eV (22%) too high. In rev-vdW-DF2, 29 differences between them of over 0.2 eV (0.87 on average) were 58% off, and 86% had the right sign. So rev-vdW-DF2 missed our pass mark (0.2 eV and 25%, with differences under 50% off and 85% right in sign). RPBE met it. Trends between faces are barely tested. No measured case had a halogen, a precursor or a large ligand, or was on Mo or a silicide. In all 26 whole reactions that were checked against tabulated enthalpies (of metal halides, carbonyls and RuO₄), all four methods put the way from the gaseous precursor to the film too far uphill, by a mean 1.6 to 1.9 eV a molecule (47% to 57% of the mean size). Their spread doesn't show this error, and how it's shared among the steps is unknown."], "members": [{"member": "TaSi₂(10-12)", "note": "TaH2(Cp)* moves an atom of the slab by 1.53 Å, so it doesn't simply lie on the face as that was cut. ", "rev-vdW-DF2": 1.27, "r²SCAN+rVV10": 1.41, "optB88-vdW": 1.22, "RPBE": 1.28}, {"member": "ε-TaN(10-11)", "note": "TaH2Cp2* has a ring that lies on the slab, and holds its Ta by only one carbon, so it's well on the way to splitting.", "rev-vdW-DF2": 0.44, "r²SCAN+rVV10": 0.57, "optB88-vdW": 0.33, "RPBE": 0.07}], "agreement": {"margin": 0.05, "all methods but RPBE": {"on_each_member's_sign": {"agree": 2, "disagree": 0}, "on_each_pair's_order": {"agree": 1, "disagree": 0}}, "all methods": {"on_each_member's_sign": {"agree": 2, "disagree": 0}, "on_each_pair's_order": {"agree": 1, "disagree": 0}}, "r²SCAN+rVV10 against rev-vdW-DF2": {"on_each_member's_sign": {"agree": 2, "disagree": 0}, "on_each_pair's_order": {"agree": 1, "disagree": 0}, "mean_difference": 0.135, "mean_absolute_difference_as_percent_of_the_mean_size": 15.8, "mean_absolute_difference_in_changes_between_members_as_percent_of_their_mean_size": 1.2}, "optB88-vdW against rev-vdW-DF2": {"on_each_member's_sign": {"agree": 2, "disagree": 0}, "on_each_pair's_order": {"agree": 1, "disagree": 0}, "mean_difference": -0.08, "mean_absolute_difference_as_percent_of_the_mean_size": 9.4, "mean_absolute_difference_in_changes_between_members_as_percent_of_their_mean_size": 7.2}, "RPBE against rev-vdW-DF2": {"on_each_member's_sign": {"agree": 2, "disagree": 0}, "on_each_pair's_order": {"agree": 1, "disagree": 0}, "mean_difference": -0.18, "mean_absolute_difference_as_percent_of_the_mean_size": 22.2, "mean_absolute_difference_in_changes_between_members_as_percent_of_their_mean_size": 45.8}}}]}